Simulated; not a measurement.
{"formula": "BiInO3", "space_group": "Pnma", "property": "core-level binding energy in X-ray photoemission", "of": {"line": "Bi 4f7/2"}, "method": {"name": "HSE06 without the valence electrons' spin–orbit coupling, with a core electron taken out of one atom in a supercell of 80 atoms, and the valence electrons relaxed (ΔSCF)", "program": "dft", "known_error": "In our tests without moments, this calculation in HSE06 put 15 measured lines of elements past Ti too low by 0.4 to 2.8 eV, so only differences between one element's crystals should be set against measurements."}, "notes": ["The hole leaves the supercell charged. The DFT code adds 0.35 eV for its periodic images, with the electrons' permittivity of 5.6 to 5.8 that it gives in r²SCAN.", "Counted from the valence band's top, an energy tells as much of that top as of the atom's charge, and a spectrum that is counted from the Fermi level would lie higher.", "The energies are the calculation's own, with no measured line to set their scale. In the supercell, the DFT code's search for a lower state of the electrons was off. Satellites, vibrations and surfaces are left out.", "The remaining notes are on the crystal's structure and ground state.", "A real form can lie above another if it is made at high pressure or temperature. DFT can also misrank two forms, as r²SCAN puts rutile above anatase, and hcp Co above bcc.", "With spin–orbit coupling a gap in r²SCAN is usually too narrow, so it needn't be nearer the real one than the gap without."], "structure": {"cell": {"a": 6.038, "b": 8.125, "c": 5.6}, "sites": [["Bi", "4c", 0.0409, 0.25, 0.4881], ["In", "4a", 0, 0, 0], ["O", "4c", 0.4548, 0.25, 0.6327], ["O", "8d", 0.1842, 0.5576, 0.6701]], "relaxed_in": "r²SCAN", "starting_structure": "a calculated one from the Materials Project"}, "values": {"binding_energy_from_the_valence_band_top_eV": 155.62, "counted_from": "the valence band's top"}, "ground_state": {"method": "r²SCAN", "program": "dft", "energy_above_hull_meV_per_atom": 36, "magnetic_order": "none"}, "notes_on_the_results": {"notes": ["The same calculation in plain r²SCAN gives 157.27 eV. Part of that difference is the core's own, and alike in all of the element's crystals.", "The remaining notes are on the crystal's structure and ground state.", "Another structure of this formula, one from the Materials Project in space group Pna2_1, lies 8 meV per atom below the crystal.", "Without spin–orbit coupling, a wide gap in r²SCAN of an oxide of Bi is typically within about 10% of the measured edge of absorption."]}, "run_times": {"this_property": ["HSE06 single point (20 atoms, 16 k-points): 20 s on 16 vCPUs (AMD EPYC).", "r²SCAN DFPT permittivity and Born charges with their ground state (20 atoms, 36 k-points, further k-points of its own for the field's response): 21 s on 16 vCPUs (AMD EPYC).", "pydefect, image-charge correction: 2 s on 4 vCPUs (AMD EPYC).", "HSE06 ΔSCF core-level binding energy from a ground state and a spin-polarised core-hole run (80 atoms, 4 k-points): 32 min on 32 vCPUs (AMD EPYC).", "r²SCAN single point (20 atoms, 16 k-points): 8 s on 4 vCPUs (AMD EPYC).", "r²SCAN ΔSCF core-level binding energy from a ground state and a spin-polarised core-hole run (80 atoms, 4 k-points): 81 s on 16 vCPUs (AMD EPYC).", "Together these used 18 vCPU-hours."]}}